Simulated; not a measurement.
{"material": "amorphous Ti₀.₇B₀.₃O₁.₅₉N₀.₁₈ on GaN", "family": "amorphous insulators on GaN and silicon carbide", "design": {"channel": "GaN", "host": "Ti", "guest": "B", "share": 0.3, "nitrogen": 0.1}, "what": "one cell of amorphous Ti₀.₇B₀.₃O₁.₅₉N₀.₁₈", "formula": "Ti28B12N6O65", "method": "Quenched from the melt with the learned potential PET-MAD, which also gave the vibrations, and relaxed with its cell in r²SCAN (our DFT code). The gap with vibrations is from one snapshot, so its difference from the gap at rest is noisy. A gap is at Γ. It passes over one filled level for every 20 anions, and up to as many empty ones that are spread over fewer than ten atoms. The optical permittivity is from r²SCAN in VASP.", "check_against_measurements": {"summary": "Barriers for holes were compared with 18 photoemission values from three groups, mostly of simple oxides on GaN. A change of insulator within one group's values was 0.63 eV off, against 1.03 eV for predicting no change, but among the metal oxides alone it was hardly better than predicting no change. Barriers for electrons failed the same check (1.6 eV off, no better than no change), and oxynitrides, the interface's own dipole and the other properties are unchecked.", "properties": {"barrier for holes": {"bar": "missed, with an error in a change of 0.63 eV, where 0.5 was allowed and predicting no change gives 1.03", "least_change_taken_as_resolved": "0.65 eV"}}, "failed": {"barrier for electrons": "an error in a change of 1.63 eV, against a bar of 0.50 and 1.60 for predicting no change"}}, "known_limit": "Against 12 measured cases on GaN and SiC, ten of this method's conduction edges were within about 0.8 eV, as often high as low. MgO's was about 3 eV too low, and that of an oxide of Al and Ti 1.5 eV too high. So a change in the barrier for electrons between insulators was no better than predicting none.", "caveats": ["By our own rule, a cell is partly crystallised if its cations' strongest Bragg peak is over half a perfect crystal's. Glassy ones have 0.15 to 0.4 of it, and some lie between.", "The hybrid's gaps of these glasses can miss those of real films by about 2 eV either way. Silica's is 9.9 eV against a measured 8.9 (Afanas'ev and Stesmans, 2000), and MgO's barriers on GaN are 2.3 eV for holes and 0.1 for electrons, against a measured 1.2 and 2.8 (Supardan and colleagues, 2019)."], "quench_ps": 15.0, "partly_crystallised": false, "gap_ev": {"r2scan": 3.074, "hse06": 4.19, "dielectric_dependent_pbe0": 4.807, "dielectric_dependent_pbe0_with_vibrations": 4.814}, "cations": {"B": {"anions_around": 3.0, "median_bond_angstrom": 1.375}, "Ti": {"anions_around": 5.25, "median_bond_angstrom": 1.924}}, "largest_force_left_ev_angstrom": 0.055, "structure_from_learned_potential": {"lattice_angstrom": [[11.147, 0.0, 0.0], [0.0, 11.147, 0.0], [0.0, 0.0, 11.147]], "sites_fractional": [["O", 0.039, 0.6776, 0.5141], ["B", 0.1782, 0.6021, 0.2539], ["O", 0.3355, 0.0231, 0.6211], ["N", 0.9954, 0.8945, 0.0644], ["B", 0.2807, 0.2216, 0.0752], ["O", 0.6133, 0.4584, 0.7713], ["B", 0.7246, 0.4044, 0.7932], ["O", 0.6555, 0.8718, 0.2428], ["O", 0.4001, 0.4611, 0.342], ["Ti", 0.8766, 0.1799, 0.7656], ["O", 0.5386, 0.7553, 0.7649], ["Ti", 0.5275, 0.5695, 0.8905], ["O", 0.3359, 0.1136, 0.0939], ["Ti", 0.1058, 0.3527, 0.9226], ["O", 0.1836, 0.2296, 0.9994], ["O", 0.2802, 0.2354, 0.4493], ["O", 0.415, 0.0663, 0.8556], ["Ti", 0.4102, 0.7502, 0.098], ["B", 0.3969, 0.9151, 0.311], ["O", 0.0055, 0.4095, 0.0381], ["O", 0.7923, 0.8095, 0.8491], ["B", 0.0182, 0.9666, 0.7364], ["Ti", 0.137, 0.8498, 0.9632], ["O", 0.9585, 0.3206, 0.3226], ["Ti", 0.92, 0.0503, 0.4872], ["O", 0.8586, 0.8196, 0.2236], ["O", 0.08, 0.0509, 0.4728], ["O", 0.6418, 0.3256, 0.139], ["B", 0.1501, 0.7074, 0.5643], ["Ti", 0.3549, 0.9833, 0.9976], ["O", 0.2655, 0.5937, 0.1658], ["O", 0.671, 0.6385, 0.5746], ["Ti", 0.4653, 0.4036, 0.6925], ["O", 0.8928, 0.1202, 0.3411], ["O", 0.6604, 0.6534, 0.9365], ["Ti", 0.6288, 0.4979, 0.1837], ["O", 0.3325, 0.4071, 0.5806], ["Ti", 0.3931, 0.6314, 0.3448], ["O", 0.7574, 0.3442, 0.4514], ["Ti", 0.5573, 0.7506, 0.6002], ["O", 0.9149, 0.022, 0.6951], ["Ti", 0.7313, 0.1697, 0.07], ["Ti", 0.6456, 0.2304, 0.492], ["N", 0.2197, 0.9768, 0.8999], ["O", 0.7831, 0.5307, 0.1511], ["O", 0.058, 0.584, 0.2322], ["N", 0.5218, 0.4432, 0.0092], ["Ti", 0.2645, 0.0693, 0.7592], ["Ti", 0.0191, 0.5469, 0.6502], ["O", 0.7445, 0.2867, 0.7555], ["O", 0.2695, 0.8435, 0.0757], ["O", 0.547, 0.3584, 0.5531], ["O", 0.8062, 0.4719, 0.8508], ["Ti", 0.2089, 0.3016, 0.5787], ["O", 0.8349, 0.6408, 0.3855], ["O", 0.4, 0.542, 0.7659], ["O", 0.4843, 0.9937, 0.2741], ["O", 0.4008, 0.7966, 0.2718], ["O", 0.8615, 0.2212, 0.1572], ["O", 0.9321, 0.644, 0.9977], ["N", 0.4948, 0.8632, 0.0145], ["O", 0.8334, 0.0955, 0.9329], ["O", 0.1268, 0.9861, 0.6863], ["Ti", 0.8307, 0.6405, 0.872], ["O", 0.5354, 0.224, 0.38], ["O", 0.6065, 0.9046, 0.5714], ["Ti", 0.2354, 0.5733, 0.8237], ["Ti", 0.6198, 0.8381, 0.8934], ["Ti", 0.7427, 0.5394, 0.4659], ["O", 0.7494, 0.8783, 0.0517], ["O", 0.3259, 0.3234, 0.1289], ["O", 0.6339, 0.9901, 0.8394], ["O", 0.994, 0.2539, 0.8244], ["O", 0.723, 0.0693, 0.492], ["O", 0.2072, 0.8095, 0.5426], ["B", 0.5937, 0.9775, 0.2252], ["Ti", 0.2202, 0.9693, 0.516], ["Ti", 0.9452, 0.5337, 0.1182], ["Ti", 0.3489, 0.4761, 0.0698], ["O", 0.6497, 0.0688, 0.1636], ["O", 0.0525, 0.8278, 0.2749], ["O", 0.8952, 0.885, 0.4735], ["O", 0.0088, 0.8974, 0.8375], ["N", 0.6091, 0.2271, 0.9547], ["O", 0.8799, 0.4848, 0.5637], ["O", 0.0783, 0.3947, 0.5445], ["O", 0.9121, 0.209, 0.5823], ["O", 0.4531, 0.271, 0.7687], ["O", 0.3084, 0.9578, 0.3801], ["Ti", 0.5572, 0.1394, 0.8153], ["B", 0.5828, 0.3296, 0.0273], ["B", 0.9762, 0.8516, 0.1822], ["Ti", 0.927, 0.3393, 0.4855], ["O", 0.1808, 0.6238, 0.6493], ["O", 0.5001, 0.6158, 0.1865], ["O", 0.0977, 0.4692, 0.7802], ["O", 0.2266, 0.6298, 0.3639], ["N", 0.2433, 0.4541, 0.9456], ["O", 0.4488, 0.6883, 0.4879], ["B", 0.906, 0.2208, 0.2707], ["B", 0.6397, 0.0216, 0.5713], ["O", 0.6355, 0.5066, 0.3436], ["O", 0.59, 0.1166, 0.6364], ["B", 0.7528, 0.8552, 0.1708], ["Ti", 0.9485, 0.7608, 0.3918], ["Ti", 0.416, 0.3324, 0.4328], ["Ti", 0.8753, 0.9294, 0.9453], ["O", 0.1729, 0.7059, 0.8876], ["O", 0.2094, 0.2213, 0.721], ["O", 0.929, 0.6434, 0.7387], ["O", 0.3954, 0.6353, 0.9714]]}, "structure_after_r2scan": {"lattice_angstrom": [[11.336, 0.143, -0.056], [0.143, 11.064, -0.064], [-0.056, -0.064, 10.926]], "sites_fractional": [["O", 0.0343, 0.6765, 0.5144], ["B", 0.1808, 0.5987, 0.2604], ["O", 0.3336, 0.0146, 0.6175], ["N", 0.9939, 0.8901, 0.0595], ["B", 0.2863, 0.2199, 0.0757], ["O", 0.6104, 0.4602, 0.7704], ["B", 0.7203, 0.4044, 0.7937], ["O", 0.6574, 0.8717, 0.2466], ["O", 0.4037, 0.4563, 0.3405], ["Ti", 0.8751, 0.1834, 0.7666], ["O", 0.5408, 0.7539, 0.769], ["Ti", 0.5277, 0.5724, 0.8921], ["O", 0.3389, 0.1102, 0.1013], ["Ti", 0.1123, 0.3508, 0.9182], ["O", 0.1946, 0.2266, 0.9926], ["O", 0.2839, 0.2311, 0.4446], ["O", 0.4119, 0.0631, 0.8556], ["Ti", 0.4083, 0.7484, 0.1009], ["B", 0.3959, 0.916, 0.3154], ["O", 0.0164, 0.4041, 0.0419], ["O", 0.7949, 0.8019, 0.8537], ["B", 0.0221, 0.9671, 0.7306], ["Ti", 0.1383, 0.8497, 0.9633], ["O", 0.9349, 0.3666, 0.2862], ["Ti", 0.9237, 0.063, 0.4936], ["O", 0.8599, 0.8279, 0.2239], ["O", 0.0787, 0.0612, 0.4713], ["O", 0.6377, 0.3203, 0.1409], ["B", 0.1469, 0.7048, 0.559], ["Ti", 0.3545, 0.981, 0.9984], ["O", 0.2625, 0.594, 0.1669], ["O", 0.6797, 0.6426, 0.582], ["Ti", 0.4628, 0.4028, 0.6924], ["O", 0.9034, 0.1772, 0.3597], ["O", 0.6597, 0.6532, 0.9452], ["Ti", 0.628, 0.493, 0.1854], ["O", 0.3306, 0.4049, 0.5796], ["Ti", 0.3973, 0.6286, 0.3486], ["O", 0.7538, 0.3542, 0.451], ["Ti", 0.5628, 0.7533, 0.6027], ["O", 0.9211, 0.0244, 0.6839], ["Ti", 0.7241, 0.1574, 0.0679], ["Ti", 0.6509, 0.2352, 0.4906], ["N", 0.2195, 0.9755, 0.8985], ["O", 0.7767, 0.5191, 0.1548], ["O", 0.063, 0.5766, 0.2427], ["N", 0.52, 0.442, 0.0067], ["Ti", 0.2653, 0.0676, 0.7578], ["Ti", 0.0195, 0.5454, 0.6481], ["O", 0.7422, 0.2882, 0.7508], ["O", 0.2703, 0.8452, 0.0772], ["O", 0.5445, 0.3564, 0.5525], ["O", 0.8003, 0.467, 0.8581], ["Ti", 0.2091, 0.3014, 0.5728], ["O", 0.8348, 0.6471, 0.3802], ["O", 0.4006, 0.5456, 0.7635], ["O", 0.4854, 0.992, 0.2895], ["O", 0.4023, 0.7961, 0.2775], ["O", 0.8553, 0.2142, 0.1487], ["O", 0.9234, 0.6275, 0.0205], ["N", 0.4937, 0.8606, 0.0191], ["O", 0.8293, 0.0917, 0.9239], ["O", 0.1288, 0.9859, 0.6833], ["Ti", 0.8321, 0.6309, 0.888], ["O", 0.5426, 0.2239, 0.3754], ["O", 0.6133, 0.9052, 0.5668], ["Ti", 0.2381, 0.5718, 0.8202], ["Ti", 0.6209, 0.8352, 0.9019], ["Ti", 0.7461, 0.5463, 0.4641], ["O", 0.7481, 0.8918, 0.0528], ["O", 0.329, 0.3227, 0.1303], ["O", 0.63, 0.9857, 0.841], ["O", 0.9906, 0.2541, 0.83], ["O", 0.7284, 0.071, 0.489], ["O", 0.1982, 0.8082, 0.5331], ["B", 0.5919, 0.9779, 0.2355], ["Ti", 0.2153, 0.9682, 0.5114], ["Ti", 0.946, 0.5085, 0.1439], ["Ti", 0.3504, 0.4755, 0.0719], ["O", 0.6416, 0.0714, 0.1745], ["O", 0.0525, 0.8208, 0.2718], ["O", 0.9023, 0.8974, 0.4698], ["O", 0.0101, 0.898, 0.8319], ["N", 0.6076, 0.2223, 0.9531], ["O", 0.8843, 0.4846, 0.5587], ["O", 0.0758, 0.3864, 0.5242], ["O", 0.908, 0.2191, 0.5877], ["O", 0.4497, 0.2694, 0.7692], ["O", 0.3001, 0.9611, 0.3727], ["Ti", 0.5518, 0.1344, 0.8124], ["B", 0.5801, 0.3273, 0.0267], ["B", 0.9758, 0.8486, 0.179], ["Ti", 0.9248, 0.3384, 0.4713], ["O", 0.1802, 0.6226, 0.6462], ["O", 0.4913, 0.6108, 0.1873], ["O", 0.1094, 0.4589, 0.7696], ["O", 0.2328, 0.6259, 0.3715], ["N", 0.2481, 0.4516, 0.9424], ["O", 0.455, 0.6858, 0.4945], ["B", 0.8979, 0.2513, 0.258], ["B", 0.6455, 0.0221, 0.5663], ["O", 0.6302, 0.5192, 0.349], ["O", 0.5935, 0.1171, 0.6332], ["B", 0.7534, 0.8619, 0.1727], ["Ti", 0.9469, 0.7644, 0.3903], ["Ti", 0.4172, 0.326, 0.4302], ["Ti", 0.8752, 0.9253, 0.9377], ["O", 0.17, 0.7029, 0.8895], ["O", 0.2076, 0.2198, 0.7168], ["O", 0.9348, 0.6303, 0.7525], ["O", 0.3924, 0.6351, 0.9702]]}, "run_times": ["r²SCAN and HSE06 on the channel's crystal in our DFT code (4 atoms): 11 s on 16 vCPUs (Intel Xeon).", "melt, quench and vibrations of the glass with PET-MAD, 6 runs (111 atoms): 938 to 2,331 s each on 4 vCPUs (AMD EPYC, Intel Xeon).", "r²SCAN relaxation of the glass in our DFT code, 6 runs (111 atoms): 244 to 857 s each on 16 vCPUs (AMD EPYC, Intel Xeon).", "levels of the glass in our DFT code, once with HSE06 and twice with dielectric-dependent PBE0, 6 runs (111 atoms): 307 to 549 s each on 16 vCPUs (AMD EPYC, Intel Xeon).", "melt and quench of the insulator on the channel with PET-MAD, 10 runs (295 atoms): 966 to 1,908 s each on 16 vCPUs (AMD EPYC, Intel Xeon).", "r²SCAN relaxation of the stack in our DFT code, 10 runs (385 atoms): 382 to 1,421 s each on 16 vCPUs (AMD EPYC, Intel Xeon)."]}